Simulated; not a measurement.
{"formula": "ThBeSn", "space_group": "P6_3/mmc", "property": "electric field gradients and quadrupole couplings", "method": {"name": "r²SCAN", "program": "dft", "known_error": "In our tests on 74 crystals, 83 quadrupole couplings of various elements lay typically 10% from the measured ones, and within 25% four times in five, though small ones can be far off."}, "notes": ["The gradients are for atoms at rest. Vzz is the tensor's principal value of largest size. A coupling is the size of eQVzz/h, for the isotope's tabulated quadrupole moment Q (Stone, IAEA, INDC(NDS)-0833, 2021).", "Spin–orbit coupling is left out, which can move the gradients at and beside Th and Sn. In our tests it moved some heavy elements' by next to nothing, and Bi's in Bi₂Se₃ by over half.", "We haven't compared a gradient at Th with measurement, so the known error doesn't cover it."], "caution": "Some of these results are doubtful; see the notes after them.", "structure": {"cell": {"a": 4.21, "c": 8.825}, "sites": [["Th", "2a", 0, 0, 0], ["Be", "2c", "1/3", "2/3", 0.25], ["Sn", "2d", "1/3", "2/3", 0.75]], "relaxed_in": "r²SCAN", "starting_structure": "a calculated one from the Alexandria database"}, "values": {"sites": {"Th": {"Vzz_1e21_V_per_m2": 7.75, "asymmetry": 0.0, "isotope": "229Th", "quadrupole_coupling_size_MHz": 583, "highest_NQR_line_MHz": 175}, "Be": {"Vzz_1e21_V_per_m2": -0.1, "asymmetry": 0.0, "Vzz_axis": "along c", "isotope": "9Be", "quadrupole_coupling_size_MHz": 0.127, "highest_NQR_line_MHz": 0.063}, "Sn": {"Vzz_1e21_V_per_m2": -1.73, "asymmetry": 0.0}}}, "ground_state": {"method": "r²SCAN", "program": "dft", "energy_above_hull_meV_per_atom": 0, "magnetic_order": "none"}, "notes_on_the_results": {"notes": ["At Th and Sn, a coarser mesh of k-points may change the gradient by up to a quarter, or by 0.04 × 10²¹ V/m² where it is small."]}, "run_times": {"this_property": ["r²SCAN single point with electric field gradients (6 atoms, 3,630 k-points): 12 s on 16 vCPUs (Intel Xeon).", "r²SCAN single point with electric field gradients (6 atoms, 1,800 k-points): 8 s on 4 vCPUs (AMD EPYC).", "Together these used 3.7 vCPU-minutes."]}}